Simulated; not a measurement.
{"material": "amorphous Hf₈₆Mg₁₄ oxide", "family": "amorphous high-κ oxides", "design": {"base": "Hf", "second": "Mg", "second_percent": 14, "third": null, "third_percent": 0, "fourth": null, "fourth_percent": 0, "nitrogen": 0}, "nominal_atomic_percent": {"Hf": 30.07, "Mg": 4.9, "O": 65.03}, "method": "One cell of this glass, which learned potentials quenched from the melt and DFT then relaxed. One cell's values scatter about the glass's. Springs kept the hot anions from pairing. So fast a quench leaves more disorder than a real glass has, and the composition may really crystallise or unmix. VASP then calculated the cells in r²SCAN+rVV10 at one k-point, without spin. A cell counts as relaxed if no force is over 0.15 eV/Å. A learned potential proposes how the ions follow a strain or a field, and directions in which it slides are pinned. That can leave one cell's modulus a fifth too high. The moduli are Voigt's averages, an upper bound. Neighbours are counted within 1.32 times the cation's usual distance to its three nearest anions, and their means are over the cations. The mean bond length averages each kind of bond's median. The formation energy is from the elements' crystals and molecules, whose runs had their own cutoff and k-meshes, with no correction. The electrons' responses are plain r²SCAN's. The spectrum is of independent electrons on a finer mesh, with the empty bands raised by HSE06's shift. Tauc's line is fitted where α is 30,000 to 200,000 per cm, and no gap is given where it ends well below the cells' lowest transitions. The index is at 633 nm, from ε∞ in a finite field, with that spectrum's dispersion.", "check_against_measurements": {"summary": "Against measurements on dense films and bulk glasses of oxides and oxynitrides, this method's mean error, and its root-mean-square error in a change, were: density 1% low and 5% (45 cases); Young's modulus 18% low and 21% (29 cases); index 1% high and 3% (34 cases); dielectric constant κ 3% low and 37% (76 cases); Tauc gap 13% low and 23% (31 cases, and 1 with no value). Over amorphous materials of all sorts, they were 1% high and 2% for 50 bond lengths, and 1% high and 13% for 53 coordination numbers. No formation energy or thermal conductivity was compared.", "properties": {"density": {"bar": "met", "least_change_taken_as_resolved": "12%"}, "Young's modulus": {"bar": "missed, with an error in a change of 21% (23% among films), against a bar of 11% and 64% for predicting no change", "least_change_taken_as_resolved": "26%"}, "refractive index": {"bar": "missed, with an error in a change of 4.1% among films, against a bar of 3.5% and 19% for predicting no change", "least_change_taken_as_resolved": "7%"}, "dielectric constant κ": {"bar": "missed, with an error in a change of 37% (45% among films), against a bar of 15% and 90% for predicting no change", "least_change_taken_as_resolved": "57%"}, "Tauc gap": {"bar": "missed, with an error in a change of 23%, against a bar of 9% and 39% for predicting no change", "least_change_taken_as_resolved": "26%"}, "mean bond length": {"bar": "missed, with an error in a change of 2.7% among films, against a bar of 2% and 22% for predicting no change", "least_change_taken_as_resolved": "4%"}, "mean coordination number": {"bar": "missed, with an error in a change of 13% (15% among films), against a bar of 10% and 69% for predicting no change", "least_change_taken_as_resolved": "17%"}}}, "atoms_in_the_cell": {"Hf": 30, "Mg": 5, "O": 65}, "density_g_per_cm3": 8.864, "youngs_modulus_gpa": 130.518, "mean_coordination": 6.057, "mean_bond_length_angstrom": 2.098, "formation_energy_ev_per_atom": -3.646, "bulk_modulus_gpa": 136.813, "shear_modulus_gpa": 48.664, "failures": [], "structure_from_the_learned_potential": {"cubic_cell_side_angstrom": 10.704, "positions_angstrom": {"Hf": [[8.53, 9.554, 5.159], [5.446, 9.817, 1.972], [8.07, 6.851, 7.131], [9.703, 9.328, 1.202], [0.793, 1.318, 8.894], [1.921, 7.774, 2.722], [4.705, 10.245, 9.625], [5.835, 7.739, 4.739], [2.756, 5.355, 5.049], [4.194, 7.713, 7.131], [10.51, 2.183, 1.122], [10.271, 3.841, 3.873], [5.269, 4.998, 2.21], [2.971, 5.143, 8.939], [8.566, 4.038, 10.111], [6.568, 3.94, 7.807], [0.39, 0.221, 3.653], [1.527, 8.349, 9.164], [8.384, 7.102, 2.913], [6.011, 0.194, 6.811], [6.981, 2.109, 2.561], [9.094, 9.881, 8.391], [3.963, 2.052, 3.98], [0.035, 6.139, 0.438], [0.005, 4.541, 7.526], [8.8, 2.035, 6.291], [7.044, 7.139, 10.435], [4.031, 2.457, 0.377], [3.361, 2.41, 7.287], [2.69, 10.16, 5.863]], "Mg": [[2.149, 4.522, 1.994], [7.545, 1.107, 10.321], [2.454, 10.317, 1.071], [7.244, 4.514, 4.522], [0.538, 7.752, 6.005]], "O": [[4.044, 1.572, 9.129], [0.417, 9.949, 8.686], [4.098, 8.85, 5.233], [7.021, 2.894, 9.499], [6.535, 9.811, 5.165], [9.807, 0.499, 1.991], [8.775, 3.649, 7.699], [6.691, 2.211, 6.646], [6.91, 0.479, 1.365], [10.013, 6.184, 6.715], [9.597, 0.605, 4.932], [1.747, 7.079, 4.574], [7.08, 5.209, 6.312], [3.326, 3.363, 5.447], [4.093, 6.75, 8.82], [4.307, 1.053, 5.977], [9.018, 10.473, 10.296], [4.51, 4.003, 7.993], [2.141, 8.345, 7.19], [3.216, 2.756, 2.235], [1.418, 1.202, 0.198], [3.14, 4.205, 0.009], [0.954, 9.534, 5.074], [10.33, 7.228, 2.19], [5.704, 3.425, 3.67], [6.424, 8.449, 2.968], [4.39, 9.751, 7.663], [6.457, 6.021, 3.443], [1.868, 6.413, 1.337], [4.213, 0.444, 0.76], [2.033, 0.853, 7.264], [3.621, 5.544, 3.079], [6.502, 0.126, 8.84], [10.081, 2.553, 9.887], [0.459, 2.192, 3.112], [8.085, 8.094, 8.828], [8.042, 0.057, 6.827], [9.877, 1.177, 7.776], [8.072, 8.175, 1.1], [1.328, 4.624, 3.851], [5.691, 8.907, 0.058], [8.245, 2.736, 4.193], [7.319, 5.601, 8.9], [1.479, 6.346, 9.487], [10.432, 3.328, 5.82], [9.485, 8.631, 6.704], [6.21, 7.836, 6.866], [4.448, 6.355, 5.629], [10.112, 5.123, 9.386], [1.993, 5.344, 6.981], [5.71, 3.139, 1.172], [0.196, 4.212, 1.395], [3.544, 8.941, 2.279], [7.938, 7.5, 4.987], [5.399, 0.83, 3.291], [0.988, 9.542, 2.131], [2.858, 9.377, 10.075], [8.513, 5.756, 0.632], [9.193, 9.102, 3.324], [8.955, 5.304, 3.668], [8.449, 2.792, 1.182], [5.665, 6.064, 0.635], [2.433, 0.663, 4.154], [10.664, 8.149, 10.482], [1.697, 3.207, 8.33]]}}, "structure_relaxed_by_dft": {"cubic_cell_side_angstrom": 10.687, "positions_angstrom": {"Hf": [[8.534, 9.531, 5.157], [5.455, 9.786, 1.967], [8.059, 6.834, 7.131], [9.686, 9.315, 1.203], [0.799, 1.318, 8.878], [1.926, 7.749, 2.718], [4.688, 10.231, 9.607], [5.838, 7.707, 4.738], [2.746, 5.347, 5.046], [4.185, 7.699, 7.115], [10.511, 2.185, 1.114], [10.248, 3.828, 3.868], [5.237, 4.982, 2.209], [2.968, 5.145, 8.931], [8.538, 4.031, 10.119], [6.561, 3.929, 7.792], [0.396, 0.218, 3.643], [1.524, 8.33, 9.154], [8.369, 7.092, 2.902], [5.998, 0.178, 6.79], [6.964, 2.093, 2.546], [9.09, 9.873, 8.374], [3.968, 2.042, 3.982], [0.022, 6.132, 0.426], [10.684, 4.521, 7.523], [8.782, 2.028, 6.276], [7.024, 7.142, 10.411], [3.982, 2.443, 0.376], [3.353, 2.416, 7.267], [2.685, 10.139, 5.857]], "Mg": [[2.134, 4.53, 1.993], [7.524, 1.097, 10.293], [2.469, 10.297, 1.082], [7.234, 4.509, 4.506], [0.535, 7.736, 6.0]], "O": [[4.025, 1.564, 9.112], [0.433, 9.946, 8.7], [4.101, 8.834, 5.229], [7.006, 2.881, 9.483], [6.537, 9.781, 5.153], [9.81, 0.506, 1.981], [8.752, 3.637, 7.681], [6.673, 2.201, 6.633], [6.924, 0.461, 1.357], [10.002, 6.167, 6.703], [9.581, 0.604, 4.92], [1.74, 7.071, 4.578], [7.073, 5.203, 6.297], [3.317, 3.36, 5.43], [4.071, 6.771, 8.829], [4.3, 1.052, 5.965], [9.018, 10.474, 10.275], [4.503, 3.999, 7.984], [2.136, 8.345, 7.182], [3.212, 2.769, 2.254], [1.476, 1.239, 0.204], [3.122, 4.208, 0.017], [0.939, 9.511, 5.063], [10.318, 7.231, 2.183], [5.695, 3.418, 3.66], [6.431, 8.426, 2.972], [4.367, 9.74, 7.643], [6.439, 6.004, 3.435], [1.861, 6.412, 1.309], [4.232, 0.439, 0.764], [2.028, 0.858, 7.241], [3.597, 5.581, 3.072], [6.487, 0.121, 8.822], [10.07, 2.551, 9.863], [0.465, 2.192, 3.103], [8.07, 8.087, 8.819], [8.028, 0.051, 6.816], [9.873, 1.169, 7.752], [8.052, 8.17, 1.097], [1.318, 4.625, 3.85], [5.686, 8.882, 0.051], [8.232, 2.733, 4.196], [7.297, 5.593, 8.887], [1.45, 6.319, 9.451], [10.418, 3.321, 5.817], [9.491, 8.619, 6.716], [6.206, 7.832, 6.87], [4.443, 6.342, 5.623], [10.066, 5.118, 9.37], [2.002, 5.346, 6.974], [5.683, 3.111, 1.166], [0.189, 4.211, 1.388], [3.553, 8.931, 2.28], [7.94, 7.482, 4.992], [5.403, 0.817, 3.284], [0.994, 9.521, 2.119], [2.856, 9.355, 10.071], [8.494, 5.76, 0.642], [9.177, 9.096, 3.311], [8.936, 5.296, 3.652], [8.444, 2.797, 1.194], [5.664, 6.037, 0.637], [2.438, 0.653, 4.139], [10.634, 8.134, 10.455], [1.688, 3.213, 8.309]]}}, "run_times": ["melt and quench on the learned potential PET-MAD-S 1.6 (with VASP's single points, to correct its pressure), 6 runs (100 atoms): 4,828 to 10,140 s each on 4 vCPUs (AMD EPYC).", "r²SCAN+rVV10 relaxation in VASP, 6 runs (100 atoms): 298 to 549 s each on 16 vCPUs (AMD EPYC, Intel Xeon).", "r²SCAN response to a field in VASP, 4 runs (100 atoms): 741 to 1,797 s each on 16 vCPUs (AMD EPYC, Intel Xeon).", "r²SCAN+rVV10 force constants in VASP, 4 runs (100 atoms): 545 to 769 s each on 16 vCPUs (AMD EPYC, Intel Xeon).", "r²SCAN+rVV10 elastic constants in VASP, 6 runs (100 atoms): 871 to 1,146 s each on 16 vCPUs (AMD EPYC, Intel Xeon).", "HSE06 levels in VASP, 4 runs (100 atoms): 164 to 418 s each on 16 vCPUs (AMD EPYC, Intel Xeon).", "r²SCAN optical spectrum in VASP, 4 runs (100 atoms): 680 to 779 s each on 16 vCPUs (AMD EPYC)."]}